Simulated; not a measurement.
{"formula": "C40H24N6O8Zn2", "space_group": "P-1", "property": "electric field gradients and quadrupole couplings", "method": {"name": "r²SCAN+rVV10", "program": "dft", "known_error": "In our tests on 74 crystals, 83 quadrupole couplings of various elements lay typically 10% from the measured ones, and within 25% four times in five, though small ones can be far off."}, "notes": ["The gradients are for atoms at rest. Vzz is the tensor's principal value of largest size. A coupling is the size of eQVzz/h, for the isotope's tabulated quadrupole moment Q (Stone, IAEA, INDC(NDS)-0833, 2021). A site's number counts its element's sites in the structure's order.", "Our tests had no ²H, and no ¹⁴N in a molecule. Where water or a CH₃, NH₃ or NH₄ group turns, a measured coupling is an average, and can be far smaller.", "The remaining notes are on the crystal's structure and ground state.", "The gap in r²SCAN+rVV10 is typically 20 to 30% too narrow, by our tests."], "caution": "Some of these results are doubtful; see the notes after them.", "values": {"sites": {"N1": {"Vzz_1e21_V_per_m2": -9.7, "asymmetry": 0.35, "Vzz_axis": "at 58° to its shortest bond (to C)", "isotope": "14N", "quadrupole_coupling_size_MHz": 4.79, "highest_NQR_line_MHz": 4.01}, "N2": {"Vzz_1e21_V_per_m2": -10.2, "asymmetry": 0.28, "Vzz_axis": "at 60° to its shortest bond (to C)", "isotope": "14N", "quadrupole_coupling_size_MHz": 5.03, "highest_NQR_line_MHz": 4.12}, "N3": {"Vzz_1e21_V_per_m2": -5.31, "asymmetry": 0.03, "Vzz_axis": "at 59° to its shortest bond (to C)", "isotope": "14N", "quadrupole_coupling_size_MHz": 2.63, "highest_NQR_line_MHz": 1.99}, "H1": {"Vzz_1e21_V_per_m2": 2.91, "asymmetry": 0.07, "isotope": "2H", "quadrupole_coupling_size_MHz": 0.201, "highest_NQR_line_MHz": 0.154}, "H2": {"Vzz_1e21_V_per_m2": 2.82, "asymmetry": 0.07, "isotope": "2H", "quadrupole_coupling_size_MHz": 0.195, "highest_NQR_line_MHz": 0.15}, "H3": {"Vzz_1e21_V_per_m2": 2.89, "asymmetry": 0.03, "isotope": "2H", "quadrupole_coupling_size_MHz": 0.2, "highest_NQR_line_MHz": 0.151}, "H4": {"Vzz_1e21_V_per_m2": 2.73, "asymmetry": 0.07, "isotope": "2H", "quadrupole_coupling_size_MHz": 0.189, "highest_NQR_line_MHz": 0.144}, "H5": {"Vzz_1e21_V_per_m2": 2.79, "asymmetry": 0.04, "isotope": "2H", "quadrupole_coupling_size_MHz": 0.193, "highest_NQR_line_MHz": 0.147}, "H6": {"Vzz_1e21_V_per_m2": 2.9, "asymmetry": 0.04, "isotope": "2H", "quadrupole_coupling_size_MHz": 0.2, "highest_NQR_line_MHz": 0.152}, "H7": {"Vzz_1e21_V_per_m2": 2.84, "asymmetry": 0.09, "isotope": "2H", "quadrupole_coupling_size_MHz": 0.196, "highest_NQR_line_MHz": 0.152}, "H8": {"Vzz_1e21_V_per_m2": 2.88, "asymmetry": 0.05, "isotope": "2H", "quadrupole_coupling_size_MHz": 0.199, "highest_NQR_line_MHz": 0.152}, "H9": {"Vzz_1e21_V_per_m2": 2.75, "asymmetry": 0.09, "isotope": "2H", "quadrupole_coupling_size_MHz": 0.19, "highest_NQR_line_MHz": 0.147}, "H10": {"Vzz_1e21_V_per_m2": 2.71, "asymmetry": 0.05, "isotope": "2H", "quadrupole_coupling_size_MHz": 0.187, "highest_NQR_line_MHz": 0.143}, "H11": {"Vzz_1e21_V_per_m2": 2.77, "asymmetry": 0.07, "isotope": "2H", "quadrupole_coupling_size_MHz": 0.192, "highest_NQR_line_MHz": 0.147}, "H12": {"Vzz_1e21_V_per_m2": 2.85, "asymmetry": 0.04, "isotope": "2H", "quadrupole_coupling_size_MHz": 0.197, "highest_NQR_line_MHz": 0.15}, "Zn": {"Vzz_1e21_V_per_m2": -5.85, "asymmetry": 0.64, "isotope": "67Zn", "quadrupole_coupling_size_MHz": 17.3, "highest_NQR_line_MHz": 4.85}, "C1": {"Vzz_1e21_V_per_m2": 2.61, "asymmetry": 0.54}, "C2": {"Vzz_1e21_V_per_m2": 2.85, "asymmetry": 0.14}, "C3": {"Vzz_1e21_V_per_m2": 2.97, "asymmetry": 0.54}, "C4": {"Vzz_1e21_V_per_m2": 3.88, "asymmetry": 0.45}, "C5": {"Vzz_1e21_V_per_m2": 2.98, "asymmetry": 0.13}, "C6": {"Vzz_1e21_V_per_m2": 3.09, "asymmetry": 0.56}, "C7": {"Vzz_1e21_V_per_m2": 3.41, "asymmetry": 0.1}, "C8": {"Vzz_1e21_V_per_m2": 3.19, "asymmetry": 0.4}, "C9": {"Vzz_1e21_V_per_m2": 3.5, "asymmetry": 0.12}, "C10": {"Vzz_1e21_V_per_m2": 2.62, "asymmetry": 0.46}, "C11": {"Vzz_1e21_V_per_m2": 3.25, "asymmetry": 0.03}, "C12": {"Vzz_1e21_V_per_m2": 3.02, "asymmetry": 0.92}, "C13": {"Vzz_1e21_V_per_m2": 3.01, "asymmetry": 0.14}, "C14": {"Vzz_1e21_V_per_m2": 3.22, "asymmetry": 1.0}, "C15": {"Vzz_1e21_V_per_m2": 3.61, "asymmetry": 0.32}, "C16": {"Vzz_1e21_V_per_m2": 2.51, "asymmetry": 0.47}, "C17": {"Vzz_1e21_V_per_m2": 3.1, "asymmetry": 0.35}, "C18": {"Vzz_1e21_V_per_m2": 3.35, "asymmetry": 0.12}, "C19": {"Vzz_1e21_V_per_m2": 3.73, "asymmetry": 0.26}, "C20": {"Vzz_1e21_V_per_m2": 3.26, "asymmetry": 0.19}, "O1": {"Vzz_1e21_V_per_m2": -14.7, "asymmetry": 0.58, "isotope": "17O", "quadrupole_coupling_size_MHz": 9.07, "highest_NQR_line_MHz": 2.57}, "O2": {"Vzz_1e21_V_per_m2": -11.9, "asymmetry": 0.72, "isotope": "17O", "quadrupole_coupling_size_MHz": 7.35, "highest_NQR_line_MHz": 2.04}, "O3": {"Vzz_1e21_V_per_m2": 9.96, "asymmetry": 0.77, "isotope": "17O", "quadrupole_coupling_size_MHz": 6.16, "highest_NQR_line_MHz": 1.69}, "O4": {"Vzz_1e21_V_per_m2": -13.0, "asymmetry": 0.32, "isotope": "17O", "quadrupole_coupling_size_MHz": 8.05, "highest_NQR_line_MHz": 2.37}}}, "structure": {"cell": {"a": 7.483, "b": 9.701, "c": 11.237, "alpha": 81.14, "beta": 79.43, "gamma": 76.04}, "sites": [["N", "2i", 0.1377, 0.1122, 0.4696], ["N", "2i", 0.3232, 0.4254, 0.4684], ["N", "2i", 0.3555, 0.8454, 0.8779], ["H", "2i", 0.0588, 0.6578, 0.7496], ["H", "2i", 0.0793, 0.1306, 0.6543], ["H", "2i", 0.1405, 0.635, 0.3639], ["H", "2i", 0.1682, 0.1146, 0.2833], ["H", "2i", 0.1935, 0.5833, 0.1196], ["H", "2i", 0.2509, 0.3252, 0.0908], ["H", "2i", 0.2769, 0.048, 0.7899], ["H", "2i", 0.2658, 0.4735, 0.7645], ["H", "2i", 0.3744, 0.9746, 0.5821], ["H", "2i", 0.3778, 0.867, 0.4229], ["H", "2i", 0.4424, 0.636, 0.9496], ["H", "2i", 0.4351, 0.4532, 0.2507], ["Zn", "2i", 0.2611, 0.9094, 0.0429], ["C", "2i", 0.0336, 0.356, 0.9841], ["C", "2i", 0.031, 0.6985, 0.6581], ["C", "2i", 0.0492, 0.1818, 0.565], ["C", "2i", 0.0711, 0.2007, 0.9701], ["C", "2i", 0.0758, 0.6875, 0.4443], ["C", "2i", 0.096, 0.1724, 0.3602], ["C", "2i", 0.1092, 0.5463, 0.0677], ["C", "2i", 0.1183, 0.6239, 0.559], ["C", "2i", 0.1421, 0.4032, 0.0512], ["C", "2i", 0.254, 0.4854, 0.5712], ["C", "2i", 0.3151, 0.4233, 0.6815], ["C", "2i", 0.3392, 0.9377, 0.7763], ["C", "2i", 0.397, 0.896, 0.6606], ["C", "2i", 0.4328, 0.707, 0.8658], ["C", "2i", 0.4599, 0.7566, 0.2039], ["C", "2i", 0.4474, 0.301, 0.4713], ["C", "2i", 0.4508, 0.2968, 0.6837], ["C", "2i", 0.485, 0.7691, 0.4222], ["C", "2i", 0.4825, 0.7534, 0.6479], ["C", "2i", 0.5007, 0.6585, 0.7538], ["O", "2i", 0.025, 0.8425, 0.0923], ["O", "2i", 0.2018, 0.1201, 0.0212], ["O", "2i", 0.3735, 0.8879, 0.1907], ["O", "2i", 0.4672, 0.6706, 0.1308]], "relaxed_in": "r²SCAN+rVV10", "starting_structure": "a measured one from the Crystallography Open Database"}, "ground_state": {"method": "r²SCAN+rVV10", "program": "dft", "energy_above_hull_meV_per_atom": 209, "magnetic_order": "none"}, "notes_on_the_results": {"notes": ["By Löwdin's projections, N1's p orbital along the axis of Vzz holds 1.62 electrons, and the two across it 1.14 each on average; N2's p orbital along the axis of Vzz holds 1.62 electrons, and the two across it 1.14 each on average; N3's p orbital along the axis of Vzz holds 1.57 electrons, and the two across it 1.22 each on average. These counts move charge from anions to cations, so they compare only between sites with like neighbours, and to about 0.03 electron. In our tests such counts followed large changes of a gradient, but not always those of about 10%.", "Where the asymmetry is near 1, Vzz's sign and axis say little."]}, "run_times": {"this_property": ["r²SCAN+rVV10 single point with electric field gradients (80 atoms, 60 k-points): 38 s on 16 vCPUs (AMD EPYC).", "r²SCAN+rVV10 single point (80 atoms, 60 k-points): 70 s on 16 vCPUs (AMD EPYC).", "Together these used 29 vCPU-minutes."]}}